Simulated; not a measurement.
{"material": "amorphous SiO₂/largely crystalline HfO₂ with an oxide layer of 75% C and 25% La", "family": "dipole layers between amorphous silica and largely crystalline hafnia", "design": {"dopant": "La", "codopant": "C", "share": 75}, "added_cations_1e14_per_cm2": {"C": 5.44, "La": 1.81}, "method": "Learned potentials made this structure. NEP89 quenched the two films, and PET-MAD relaxed them, and then, with every mass set to 25 u, melted the middle of the stack at 5000 K, held it at 3200 K for 4.5 ps, cooled it to 1400 K in 9 ps and then to 100 K, and relaxed it. r²SCAN at 500 eV (PAW, Γ point, dipole correction) then relaxed it for up to 12 steps, towards 0.12 eV/Å. Atoms tagged 0 stayed where the potentials put them, and those tagged 2 moved as one body. The undoped stacks' and crystalline oxides' values were calculated beforehand in the DFT code, with the same PAW files. A threshold shift is the vacuum step of a blank, which is the same stack with a layer of HfO₂, less this stack's. In trials with C alone, no chain of bonds joined the silica to the hafnia in 12 of 16 cells. The shift of such a cell is that of two separate faces with the oxide between them, and not of a bonded gate stack. About half of the carbon was free CO₂.", "check_against_measurements": "This method missed its check: for six elements, differences between mean shifts were 0.32 V off, where 0.25 was allowed and predicting no change gives 0.44. That supports a large change's direction, and not its size. The other quantities are unchecked.", "limits": "There is no silicon channel, gate metal or fixed charge, and the layer was put at the interface by hand. The potentials have no explicit long-range electrostatics. PET-MAD's energies favour large dipoles more than r²SCAN's do, so it probably exaggerates differences between layers. The slab's free faces can set its gap. The melt's height is fixed by an assumed volume for each oxide, which the added thickness mostly repeats.", "note": "This is one small glass. Its step scatters from glass to glass by 0.6 to 1.2 V, depending on the layer, so only the mean of many is a prediction. A state's shares are as the DFT code divides it among the atoms, and another division would give other shares.", "zero_of_the_shifts": "The blank only adds HfO₂ to HfO₂, which should shift nothing, yet its vacuum step lies 0.26 ± 0.05 V from that of the stack with no layer, for an unknown cause. So the zero of these shifts is unsure by about that much, and those from the blank were mostly more negative than the measured ones.", "r2SCAN": {"vacuum_step_hafnia_less_silica_eV": 0.128, "slab_gap_eV": 3.835, "highest_filled_state_shares": {"O": 0.94, "Si": 0.0, "Hf": 0.06, "C": 0.0, "La": 0.0}, "lowest_empty_state_shares": {"O": 0.7, "Si": 0.26, "Hf": 0.0, "C": 0.03, "La": 0.01}, "threshold_shift_V": -1.621, "largest_force_left_eV_per_angstrom": 0.417, "dopants": {"C": {"effective_coordination_number": 2.16, "oxygen_bond_angstrom": 1.18, "share_of_its_oxygens_on_Si": 0.0, "share_of_its_oxygens_on_Hf": 0.23}, "La": {"effective_coordination_number": 4.55, "oxygen_bond_angstrom": 2.401, "share_of_its_oxygens_on_Si": 0.22, "share_of_its_oxygens_on_Hf": 0.44}}, "Si_O_Si_bridges": 45, "oxygens_on_one_Si": 6, "O_O_bonds": 0}, "HSE06_on_that_structure": {"vacuum_step_hafnia_less_silica_eV": 0.099, "slab_gap_eV": 4.759}, "structure_from_the_learned_potentials": {"cell_angstrom": [10.5, 10.5, 30.0], "elements": "O Si Si O O Si Si O O Si O O Si O O O O O Si O O O O O O O O O Si O O Si O O O Si Si O O O Si O O O Si O O Si O O Si Si Si O Si O O O O Si O O Si Si Si O Si Si O O O O Hf Hf O Hf Hf O O O Hf Hf O O O O O O O O O O Hf O O O Hf Hf Hf O O O O O O Hf O Hf O O O O O O O O O Hf Hf Hf O O O Hf O O O Hf O O Hf Hf Hf O O Hf O O Hf O O Hf O Hf O C C La O O O O La C O O O O O C O O O O C C O", "tags": "10001011111010010011000010101010111011110000100001011100011010100010011012111211221212221212222112122111222112121122222121111112121121222211112211111111111111111111111", "positions_angstrom": [[10.432, 10.36, 10.154], [2.773, 7.508, 6.049], [5.548, 6.995, 6.853], [3.584, 1.217, 7.794], [2.357, 10.164, 9.764], [3.217, 6.475, 8.56], [0.128, 4.994, 10.48], [2.872, 3.205, 12.375], [4.775, 0.062, 9.925], [5.28, 0.924, 11.209], [8.271, 2.594, 9.09], [2.497, 7.604, 7.649], [2.714, 1.646, 12.859], [8.548, 8.969, 5.891], [0.393, 4.509, 6.628], [1.449, 0.924, 12.041], [6.854, 7.806, 7.365], [10.115, 5.268, 8.991], [3.442, 0.743, 9.293], [4.783, 8.323, 12.283], [9.142, 8.653, 8.462], [6.147, 5.694, 6.092], [2.276, 0.732, 5.662], [8.913, 0.657, 7.429], [1.45, 4.096, 10.401], [10.33, 0.14, 5.284], [2.969, 2.086, 10.044], [8.212, 4.478, 7.335], [1.312, 10.213, 11.008], [4.796, 1.503, 5.512], [9.388, 4.238, 11.143], [2.027, 4.667, 6.582], [2.905, 6.842, 10.136], [9.084, 0.019, 12.58], [5.602, 2.326, 10.402], [0.05, 9.358, 8.882], [5.564, 3.789, 9.618], [4.097, 0.922, 12.355], [6.486, 0.236, 12.009], [0.32, 7.445, 18.161], [6.69, 4.342, 6.792], [7.545, 0.778, 5.168], [4.416, 7.71, 5.897], [2.776, 3.269, 6.172], [8.029, 0.598, 11.534], [5.593, 3.934, 7.935], [2.401, 5.958, 5.614], [9.656, 5.201, 7.443], [9.346, 6.672, 6.833], [8.056, 2.235, 11.658], [8.824, 0.057, 5.896], [2.881, 3.514, 10.757], [1.512, 7.464, 10.73], [0.743, 8.03, 9.471], [1.202, 10.078, 5.989], [2.55, 5.073, 8.07], [4.798, 6.534, 8.214], [0.583, 6.293, 11.358], [4.157, 4.396, 10.215], [6.364, 1.635, 5.925], [6.913, 4.431, 10.27], [6.475, 1.238, 7.507], [8.158, 3.374, 10.529], [3.366, 1.736, 6.279], [7.773, 1.135, 8.491], [0.888, 9.844, 7.58], [2.755, 5.57, 19.944], [8.456, 7.984, 7.157], [6.737, 3.186, 5.68], [1.622, 8.757, 11.766], [7.796, 0.264, 9.879], [1.851, 8.677, 5.396], [4.536, 3.139, 20.59], [4.572, 2.162, 24.406], [1.032, 1.898, 19.07], [7.856, 2.948, 20.819], [1.098, 8.518, 20.774], [2.821, 1.014, 24.83], [9.119, 4.666, 17.852], [7.986, 2.964, 18.71], [2.819, 10.08, 23.303], [6.324, 10.078, 23.301], [0.864, 9.288, 15.084], [4.572, 3.415, 22.824], [6.399, 4.559, 20.923], [6.324, 8.705, 24.771], [9.822, 8.704, 24.782], [8.083, 8.667, 22.82], [8.298, 9.736, 19.166], [2.82, 6.266, 24.831], [6.398, 9.75, 21.218], [4.572, 0.69, 23.015], [9.819, 4.824, 23.307], [8.071, 5.943, 23.011], [6.323, 1.013, 24.829], [2.852, 9.748, 21.153], [8.089, 8.471, 20.657], [4.571, 7.413, 24.403], [4.256, 9.014, 17.412], [1.064, 8.667, 22.82], [8.074, 3.417, 22.822], [9.898, 9.798, 21.167], [2.653, 7.154, 20.291], [4.114, 2.265, 18.895], [1.071, 0.694, 23.014], [2.818, 4.826, 23.309], [4.57, 5.94, 23.016], [0.918, 3.158, 20.632], [6.232, 7.29, 20.986], [6.323, 3.455, 24.777], [9.758, 4.5, 20.943], [8.074, 0.694, 23.011], [2.739, 2.086, 21.017], [8.05, 6.791, 19.291], [1.071, 3.416, 22.827], [2.818, 8.706, 24.771], [6.322, 6.265, 24.83], [8.074, 2.16, 24.405], [6.322, 4.827, 23.306], [6.132, 6.049, 19.424], [4.573, 8.665, 22.82], [6.178, 2.015, 20.902], [10.006, 7.277, 20.836], [9.87, 0.438, 19.213], [1.059, 9.77, 19.214], [9.61, 1.915, 20.679], [1.365, 4.945, 19.307], [8.073, 7.413, 24.402], [0.612, 5.851, 15.422], [9.817, 3.453, 24.781], [1.056, 9.052, 17.151], [2.841, 0.835, 19.332], [1.068, 7.414, 24.404], [2.757, 4.596, 21.261], [9.818, 6.261, 24.832], [9.822, 10.075, 23.305], [9.822, 1.01, 24.832], [1.069, 5.941, 23.016], [4.781, 8.746, 20.663], [9.907, 3.934, 14.918], [6.883, 4.718, 17.926], [9.963, 6.035, 19.236], [2.822, 3.455, 24.782], [1.071, 2.16, 24.409], [7.323, 8.181, 14.788], [5.666, 8.058, 11.567], [0.008, 4.9, 15.177], [10.272, 0.606, 14.657], [4.486, 10.063, 19.172], [5.136, 5.224, 13.521], [2.775, 8.013, 16.534], [3.202, 6.474, 13.773], [3.144, 9.222, 14.428], [4.168, 5.832, 13.659], [3.8, 4.025, 15.991], [5.072, 7.634, 18.713], [2.332, 1.226, 14.341], [7.687, 10.419, 15.265], [10.177, 0.124, 17.118], [7.446, 9.302, 15.033], [5.285, 2.268, 15.707], [6.524, 7.768, 10.86], [4.951, 9.413, 15.65], [2.677, 10.374, 17.387], [4.541, 3.138, 15.875], [7.992, 4.118, 18.133], [4.211, 5.084, 19.383]]}, "structure_after_r2SCAN": {"cell_angstrom": [10.5, 10.5, 30.0], "elements": "O Si Si O O Si Si O O Si O O Si O O O O O Si O O O O O O O O O Si O O Si O O O Si Si O O O Si O O O Si O O Si O O Si Si Si O Si O O O O Si O O Si Si Si O Si Si O O O O Hf Hf O Hf Hf O O O Hf Hf O O O O O O O O O O Hf O O O Hf Hf Hf O O O O O O Hf O Hf O O O O O O O O O Hf Hf Hf O O O Hf O O O Hf O O Hf Hf Hf O O Hf O O Hf O O Hf O Hf O C C La O O O O La C O O O O O C O O O O C C O", "tags": "10001011111010010011000010101010111011110000100001011100011010100010011012111211221212221212222112122111222112121122222121111112121121222211112211111111111111111111111", "positions_angstrom": [[10.446, 10.391, 10.117], [2.773, 7.508, 6.049], [5.548, 6.995, 6.853], [3.584, 1.217, 7.794], [2.368, 10.173, 9.76], [3.217, 6.475, 8.56], [0.13, 4.99, 10.48], [2.906, 3.208, 12.348], [4.794, 0.059, 9.874], [5.301, 0.902, 11.165], [8.292, 2.582, 9.083], [2.497, 7.604, 7.649], [2.741, 1.65, 12.823], [8.548, 8.969, 5.891], [0.393, 4.509, 6.628], [1.46, 0.954, 11.999], [6.854, 7.806, 7.365], [10.115, 5.268, 8.991], [3.447, 0.75, 9.29], [4.96, 8.168, 12.017], [9.142, 8.653, 8.462], [6.147, 5.694, 6.092], [2.276, 0.732, 5.662], [8.913, 0.657, 7.429], [1.469, 4.116, 10.393], [10.33, 0.14, 5.284], [2.976, 2.11, 10.008], [8.212, 4.478, 7.335], [1.309, 10.229, 10.99], [4.796, 1.503, 5.512], [9.41, 4.198, 11.139], [2.027, 4.667, 6.582], [2.889, 6.832, 10.126], [9.108, -0.084, 12.453], [5.617, 2.312, 10.374], [0.05, 9.358, 8.882], [5.58, 3.779, 9.62], [4.097, 0.897, 12.277], [6.489, 0.207, 11.975], [0.72, 7.442, 18.002], [6.69, 4.342, 6.792], [7.545, 0.778, 5.168], [4.416, 7.71, 5.897], [2.776, 3.269, 6.172], [8.031, 0.55, 11.495], [5.593, 3.934, 7.935], [2.401, 5.958, 5.614], [9.656, 5.201, 7.443], [9.346, 6.672, 6.833], [8.059, 2.188, 11.636], [8.824, 0.057, 5.896], [2.898, 3.527, 10.74], [1.502, 7.463, 10.724], [0.741, 8.03, 9.46], [1.202, 10.078, 5.989], [2.55, 5.073, 8.07], [4.798, 6.534, 8.214], [0.563, 6.3, 11.345], [4.184, 4.403, 10.216], [6.364, 1.635, 5.925], [6.934, 4.409, 10.267], [6.475, 1.238, 7.507], [8.172, 3.347, 10.531], [3.366, 1.736, 6.279], [7.773, 1.135, 8.491], [0.888, 9.844, 7.58], [3.042, 5.516, 19.478], [8.456, 7.984, 7.157], [6.737, 3.186, 5.68], [1.63, 8.769, 11.735], [7.774, 0.239, 9.843], [1.851, 8.677, 5.396], [4.82, 3.103, 20.134], [4.849, 2.12, 23.944], [1.308, 1.87, 18.627], [8.114, 2.907, 20.367], [1.373, 8.43, 20.299], [3.098, 0.972, 24.368], [9.408, 4.69, 17.389], [8.269, 2.999, 18.26], [3.096, 10.038, 22.84], [6.601, 10.036, 22.838], [1.081, 9.159, 14.794], [4.848, 3.373, 22.362], [6.688, 4.516, 20.449], [6.601, 8.664, 24.308], [10.099, 8.662, 24.32], [8.359, 8.625, 22.357], [8.567, 9.714, 18.742], [3.096, 6.224, 24.369], [6.669, 9.706, 20.751], [4.849, 0.649, 22.553], [10.096, 4.783, 22.844], [8.348, 5.901, 22.549], [6.599, 0.971, 24.367], [3.125, 9.682, 20.7], [8.347, 8.434, 20.218], [4.848, 7.371, 23.94], [4.582, 8.963, 16.998], [1.34, 8.625, 22.357], [8.351, 3.375, 22.36], [10.188, 9.753, 20.702], [2.96, 7.088, 19.874], [4.378, 2.233, 18.445], [1.347, 0.652, 22.551], [3.095, 4.784, 22.847], [4.847, 5.898, 22.554], [1.221, 3.125, 20.182], [6.497, 7.236, 20.545], [6.6, 3.413, 24.315], [10.044, 4.477, 20.474], [8.35, 0.652, 22.548], [3.028, 2.025, 20.571], [8.334, 6.776, 18.849], [1.347, 3.374, 22.364], [3.094, 8.664, 24.308], [6.598, 6.223, 24.367], [8.35, 2.119, 23.942], [6.598, 4.785, 22.844], [6.418, 6.015, 18.983], [4.849, 8.623, 22.357], [6.452, 1.968, 20.434], [10.248, 7.22, 20.49], [10.152, 0.391, 18.878], [1.391, 9.786, 18.816], [9.887, 1.898, 20.267], [1.645, 4.894, 18.856], [8.35, 7.371, 23.94], [1.099, 5.201, 15.468], [10.094, 3.411, 24.318], [1.379, 8.975, 16.827], [3.118, 0.784, 18.911], [1.345, 7.372, 23.941], [3.041, 4.534, 20.788], [10.095, 6.219, 24.369], [10.098, 10.033, 22.842], [10.098, 0.968, 24.369], [1.346, 5.9, 22.553], [5.049, 8.707, 20.227], [10.552, 3.188, 14.993], [7.171, 4.737, 17.431], [10.216, 5.974, 18.908], [3.098, 3.414, 24.32], [1.347, 2.118, 23.946], [7.368, 7.715, 14.011], [5.938, 7.979, 11.413], [0.579, 4.199, 15.258], [10.376, 0.492, 14.551], [4.768, 10.03, 18.735], [5.216, 5.03, 13.523], [3.072, 7.929, 16.187], [3.316, 6.364, 13.496], [3.332, 9.204, 14.122], [4.266, 5.684, 13.524], [3.714, 3.679, 15.882], [5.365, 7.586, 18.27], [2.414, 1.201, 14.288], [8.087, 9.644, 15.088], [10.44, 0.044, 16.786], [7.682, 8.694, 14.541], [5.381, 2.086, 15.635], [6.89, 7.771, 10.806], [5.232, 9.292, 15.203], [2.976, 10.304, 16.925], [4.543, 2.87, 15.8], [8.277, 4.142, 17.663], [4.501, 5.044, 18.919]]}, "run_times": ["melt and quench of 2 cells with the learned potential PET-MAD, 64 runs (167 atoms): 2,798 to 6,594 s each on 4 vCPUs (AMD EPYC, Intel Xeon).", "r²SCAN relaxation, 121 runs (167 atoms): 194 to 1,022 s each on 16 vCPUs (AMD EPYC, Intel Xeon).", "HSE06 single point, 4 runs (167 atoms): 457 to 934 s each on 16 vCPUs (AMD EPYC, Intel Xeon)."]}